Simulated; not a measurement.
{"formula": "RbCaBr2F", "space_group": "P4/mmm", "property": "relaxed structure and formation energy", "method": {"name": "r²SCAN+rVV10", "program": "dft"}, "notes": ["A learned potential took the relaxation's first steps, and DFT finished it. No distortion of lower symmetry was looked for, except any that an order of spins or orbitals brings, so the crystal may be unstable against one.", "The hull is built from a list of measured and predicted phases of these elements, in the same method. Most of those were relaxed by a learned potential and then loosely by DFT, which in a few left the potential's cell as it was.", "The formation energy is relative to bcc Rb, fcc Ca, solid Br₂ and F₂ molecules.", "Our list of phases has no other structure of this formula, so none was compared.", "The gap of a halide in r²SCAN+rVV10 is typically 25 to 35% too narrow, by our tests."], "structure": {"cell": {"a": 5.777, "c": 4.317}, "sites": [["Rb", "1a", 0, 0, 0], ["Ca", "1d", 0.5, 0.5, 0.5], ["Br", "2e", 0, 0.5, 0.5], ["F", "1c", 0.5, 0.5, 0]], "relaxed_in": "r²SCAN+rVV10", "before_relaxation": {"source": "a calculated one from the Alexandria database", "space_group": "P4/mmm", "cell": {"a": 5.896, "c": 4.388}, "sites": [["Rb", "1a", 0, 0, 0], ["Ca", "1d", 0.5, 0.5, 0.5], ["Br", "2e", 0, 0.5, 0.5], ["F", "1c", 0.5, 0.5, 0]]}}, "values": {"formation_energy_eV_per_atom": -2.726, "energy_above_hull_meV_per_atom": 73, "cohesive_energy_eV_per_atom": 4.11, "band_gap_eV": 5.26, "gap_is_direct": true, "least_direct_gap_eV": 5.26, "density_g_per_cm3": 3.51, "volume_Å3_per_atom": 28.82, "magnetic_order": "none", "dimensions_of_bonding": 3, "is_polar": false, "nearest_neighbours_Å": {"Ca–F": 2.16, "Ca–Br": 2.89, "Rb–Br": 3.61}, "neighbours": {"Rb": "8 Br at 3.61 Å [RbBr₈ cube]", "Ca": "2 F at 2.16 Å (180° apart) and 4 Br at 2.89 Å [CaF₂Br₄ octahedron]", "Br": "2 Ca at 2.89 Å (180° apart) and 4 Rb at 3.61 Å", "F": "2 Ca at 2.16 Å (180° apart)"}, "lowest_mixture_of_other_formulas": [{"formula": "Rb4CaBr6", "space_group": "R-3c", "share_of_atoms": 0.55, "formation_energy_eV_per_atom": -2.101, "structure_is_from": "Alexandria"}, {"formula": "CaBrF", "space_group": "P4/nmm", "share_of_atoms": 0.3, "formation_energy_eV_per_atom": -3.335, "structure_is_by_analogy": true}, {"formula": "CaF2", "space_group": "Fm-3m", "share_of_atoms": 0.15, "formation_energy_eV_per_atom": -4.289, "structure_is_from": "the Materials Project"}], "energy_above_that_mixture_meV_per_atom": 73}, "notes_on_the_results": {"notes": ["Through its 4 Br and 2 F, Ca shares corners with 6 Ca (Ca–F/Br–Ca 180°). That count leaves out Rb.", "No moments survive from a start with parallel spins.", "The band gap is direct, at Γ."], "on_the_method": {"known_error": "On compounds with a large volume per atom in our tests, it missed measured formation enthalpies by 0.06 eV per atom and volumes by 1.7% on average. Its competing phases and elements may have used any of our builds. Put on one zero, their energies agreed within 0.13 meV per atom in nine of ten, but about one magnetic run in fifty ended in another state."}}, "run_times": {"relaxation_and_ground_state": ["The learned potential PET-MAD, first guess at the structure, which DFT may not use (5 atoms): 13 s on 4 vCPUs (AMD EPYC).", "r²SCAN+rVV10 single point, 2 runs (5 atoms): 8 s (72 k-points, spin-polarised) and 9 s (250 k-points) on 4 vCPUs (Intel Xeon).", "r²SCAN+rVV10 relaxation (5 atoms, 72 k-points, 5 steps): 12 s on 4 vCPUs (Intel Xeon).", "r²SCAN+rVV10 single point with band energies, 2 runs (5 atoms, 72 k-points): 5 s (bands at 3 k-points) and 14 s (bands at 66 k-points) on 4 vCPUs (Intel Xeon).", "Together these used 4.1 vCPU-minutes."]}}